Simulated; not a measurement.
{"formula": "Ga2O3", "space_group": "Pbcn", "property": "point defect", "of": {"defect": "interstitial Ga"}, "method": {"name": "HSE06 supercell at one k-point, with the atoms held where r²SCAN left them after a search in PBEsol, and corrected for its size", "program": "VASP 6.6.1, with our DFT code for the band gap and the permittivities, and pydefect 0.10.1 for the correction"}, "notes": ["Charges from +3 to +1 were calculated, in a supercell of 80 atoms whose images lie 10.0 Å apart. There, at one mean-value k-point, away from Γ, VASP relaxed ten defect structures with PBEsol, and then, with r²SCAN, the best at each charge that the defect held. A relaxation stops, often at its first step in the second functional, once it is predicted to gain under 4 meV more in the first or 8 meV in the second, and that gain is counted. One that runs out of steps may have up to 50 meV left. The size correction (after Kumagai and Oba) uses a static permittivity of 13.2 to 19.3 by axis.", "Only its likeliest places were calculated, so a lower one may have been missed. Only the nearest neighbours are listed, so longer bonds may be left out.", "The remaining notes are on the crystal's structure and ground state.", "The gap in r²SCAN is typically 20 to 30% too narrow, by our tests."], "caution": "Some of these results are doubtful; see the notes after them.", "values": {"host_band_gap_eV": 4.3, "stable_charges": null, "transition_levels": [{"charges": "+3/+1", "above_valence_band_eV": null, "below_conduction_band_eV": null}, {"charges": "+1/0", "above_valence_band_eV": null, "below_conduction_band_eV": null}]}, "structure": {"cell": {"a": 7.351, "b": 4.996, "c": 5.11}, "sites": [["Ga", "8d", 0.1138, 0.2473, 0.0286], ["O", "4c", 0, 0.9525, 0.25], ["O", "8d", 0.1538, 0.3925, 0.3971]], "relaxed_in": "r²SCAN", "starting_structure": "a calculated one from the Materials Cloud three-dimensional crystals database, as copied in the data set Massive Atomic Diversity"}, "ground_state": {"method": "r²SCAN", "program": "our DFT code", "energy_above_hull_meV_per_atom": 77, "magnetic_order": "none"}, "notes_on_the_results": {"notes": ["VASP then ran HSE06 on two of the defect's structures and on the perfect cell, with the atoms held. Those are the states that were stable in r²SCAN or might become so, and the hybrid hasn't tested any other charge. The valence-band top is the perfect cell's highest level, moved by r²SCAN's step from its k-point to the true top, and the gap of 4.3 eV is HSE06's by our DFT code.", "The study in r²SCAN has these doubts. No charge more negative than +1 was calculated. The defect may rearrange again to take more carriers, so which of those are stable isn't known. The hybrid ran only on its structures, so a level beside a charge of 0 isn't settled here either.", "As the Fermi level rises through the gap, the defect's charge seems to go from +3 to +1, then 0. (+3/+1) isn't settled: at a charge of +2, the search for a trapped electron found only one that has at most a quarter of its orbital on any one atom, and whose depth this method can't give. Such a carrier can still be a small polaron that one atom shares with its neighbours. By r²SCAN or r²SCAN+rVV10, with the self-interaction taken out, most that we examined had over two thirds of their orbital on seven atoms. Whatever that state's energy, the charges +3 and +1 cross 3.73 eV above the valence-band top and 0.56 eV below the conduction-band bottom. The charge of +1 may not be stable at all, since the state at a charge of +2 may lie lower. (+1/0) is shallow: no supercell had that charge, and a hydrogen-like model with a calculated band mass of 0.24 free-electron masses binds it by roughly 0.013 eV. No negative state was found to be stable in the gap.", "Counting from the valence-band top, the study from r²SCAN's energies, in the same gap, has (+3/+1) unsettled at 3.68 eV; (+1/0) shallow, about 0.013 eV from the conduction-band bottom by a hydrogen-like model. Not all of that study's levels are settled.", "At a charge of +3, it has 5 O at 1.77 to 2.00 Å, and one Ga atom has moved 1.0 Å away from it. At a charge of +1, it has 3 O at 1.85 to 2.00 Å and 1 Ga at 2.16 Å, and one Ga atom has moved 1.1 Å away from it.", "No run was made at a charge of 0, so a deeper state there isn't ruled out. No run was made at a negative charge, since the search stops where PBEsol shows no level of the defect's own for more electrons, so such a state isn't ruled out.", "HSE06 often makes so wide a gap too narrow, by a few tenths of an eV or, in the widest, by over 2 eV, so levels may lie further from one edge or both than is given, and one just inside the true gap may be missed.", "The remaining notes are on the crystal's structure and ground state.", "The crystal lies 77 meV per atom above another structure of this formula, a measured one (COD 2004987) in space group C2/m."], "on_the_method": {"known_error": "This sort of defect wasn't checked systematically, but donors' levels deeper than 0.1 eV were 0.3 eV from measured ones on average, and anion vacancies' 0.5 eV."}}, "run_times": {"this_property": ["Our DFT code, r²SCAN single point (20 atoms, 75 k-points): 8 s on 4 vCPUs (AMD EPYC).", "Our DFT code, HSE06 single point with band energies (20 atoms, 36 k-points, bands at 4 k-points): 67 s on 16 vCPUs (AMD EPYC).", "Our DFT code, r²SCAN single point with band energies (20 atoms, 96 k-points, bands at 4 k-points): 11 s on 4 vCPUs (AMD EPYC).", "Our DFT code, r²SCAN DFPT Γ-point phonons, permittivity and Born charges with their ground state (20 atoms, 75 k-points, further k-points of its own for the field's response): 37 s on 16 vCPUs (AMD EPYC).", "pydefect, finite-size charge corrections, 20 runs: 2 to 4 s each on 4 vCPUs (AMD EPYC), summing to 49 s.", "Its runs, timed or not, include those on the perfect crystal, and the semilocal search for the defect's structures."]}}